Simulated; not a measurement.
{"formula": "LaNiO2", "space_group": "P4/mmm", "property": "surface energy and work function", "of": {"face": "(1 0 1)", "termination": "half a plane of O, with LaNiO at 1.28 Å beneath it as cut"}, "method": {"name": "r²SCAN on a slab", "program": "dft", "known_error": "In our r²SCAN tests on four faces of Fe and Ni, work functions were 0.25 to 1.0 eV too low, and Fe's mean surface energy matched measurement; other magnets' are untested."}, "notes": ["The slab was started in the crystal's magnetic order, and no other was tried at the face.", "The surface stress is rough: in our test on one face of a metal, it went from 0.8 to 1.9 N/m with the mesh and the thickness.", "The moments are sizes, for each element's outermost atoms, however deep those lie. Each is within a sphere whose radius is about 0.4 of its atom's shortest bond, so a change in that bond at the face changes the value by that alone.", "The cut leaves half of one plane on each side, and a face that ends in a whole plane can have very different values.", "The cut breaks 19.5 La–Ni (3.26 Å), 19.5 La–O (2.59 Å) and 4.9 Ni–O (1.98 Å) bonds per nm², for the two new faces together.", "The slab's atoms weren't shaken in DFT, so any distortion that orders the orbitals at the face may have been missed. In our tests with a U on six faces whose ions have a choice of orbitals, shaking lowered two surface energies, by 12 and 23%.", "The slab is bare and stoichiometric. A learned potential (PET-OMat) chose its cut and starting positions, from which r²SCAN relaxed it. A reconstruction may have been missed, and no other thickness was tried.", "The remaining notes are on the crystal's structure and ground state.", "Without a U, r²SCAN can turn an insulating oxide or halide with moments into a metal.", "r²SCAN can give a metal moments that are too large, or that the real one lacks, and can choose the wrong order."], "caution": "Some of these results are doubtful; see the notes after them.", "structure": {"cell": {"a": 3.955, "c": 3.359}, "sites": [["La", "1a", 0, 0, 0], ["Ni", "1d", 0.5, 0.5, 0.5], ["O", "2e", 0, 0.5, 0.5]], "relaxed_in": "r²SCAN", "starting_structure": "a calculated one from the Materials Project", "slab": {"atoms": 40, "thickness_A": 12.8, "surface_cell": {"a": 6.52, "b": 6.52, "gamma": 74.6}}}, "values": {"surface_energy_J_per_m2": 1.09, "work_function_eV": 3.07, "tensile_surface_stress_averaged_over_directions_N_per_m": 0.9, "outer_atoms_move_out_from_slab_middle_A": {"O": -0.3}, "moment_within_spheres_of_topmost_atoms_μB": {"Ni": {"least": 0.53, "greatest": 0.97}}, "their_moment_within_spheres_in_the_crystal_μB": {"Ni": 0.97}}, "ground_state": {"method": "r²SCAN", "program": "dft", "energy_above_hull_meV_per_atom": 145, "magnetic_order": "antiferromagnetic"}, "notes_on_the_results": {"notes": ["In r²SCAN+U (U = 2.4 eV on Ni) the crystal is a metal. Here it's relaxed and cut without the U, which our slabs keep only for closed shells, or for magnets with a clear gap. The slab's d or f electrons may still have settled in other orbitals than the crystal's, which isn't checked directly."]}, "run_times": {"this_property": ["The learned potential PET-OMat, first guess at the structure, which DFT may not use (8 atoms): 9 s on 4 vCPUs (AMD EPYC).", "The learned potential PET-OMat, screening and relaxations of candidate slabs, 3 runs (at most 96 atoms): from 49 s (1 face) to 4.7 min (12 faces) on 16 vCPUs (AMD EPYC), summing to 6.7 min.", "r²SCAN relaxation in a fixed cell, 3 runs (spin-polarised, cell with vacuum): from 32 s (24 atoms, 55 k-points, 4 steps) to 95 s (32 atoms, 49 k-points, 5 steps) on 16 vCPUs (AMD EPYC), summing to 3.6 min.", "r²SCAN single point, 4 runs (spin-polarised): from 21 s (8 atoms, 2,023 k-points) to 3.5 min (40 atoms, 81 k-points, cell with vacuum) on 16 vCPUs (AMD EPYC), summing to 6.2 min.", "r²SCAN single point, 2 runs (8 atoms, spin-polarised): 21 s (2,000 k-points) and 91 s (2,106 k-points) on 4 vCPUs.", "r²SCAN single point with band energies (32 atoms, 100 k-points, bands at 24 k-points, spin-polarised, cell with vacuum): 1.8 min on 16 vCPUs (AMD EPYC).", "Together these used 5.0 vCPU-hours.", "These runs were for 3 cuts of its faces together."]}}